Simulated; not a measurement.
{"formula": "Y5Pd4Si6", "space_group": "Immm", "property": "surface energy and work function", "of": {"face": "(1 0 0)", "termination": "Y5Pd4Si6, with Y5Pd4Si6 at 2.09 Å beneath it as cut"}, "method": {"name": "r²SCAN on a slab", "program": "dft", "known_error": "In our r²SCAN tests, work functions were 0.2 eV too low on average and up to 0.7 (37 faces of 16 crystals), and five elements' mean surface energies within 21% of measurement; compounds' are untested."}, "notes": ["The surface stress is rough: in our test on one face of a metal, it went from 0.8 to 1.9 N/m with the mesh and the thickness.", "The cut breaks 20.7 Y–Si (2.85 to 3.23 Å), 11.8 Y–Pd (3.18 to 3.19 Å), 5.9 Pd–Si (2.49 Å), 3.0 Pd–Pd (3.13 Å) and 3.0 Y–Y (3.74 Å) bonds per nm², for the two new faces together.", "The slab is bare and stoichiometric. A learned potential (PET-OMat) chose its cut and starting positions, from which r²SCAN relaxed it. A reconstruction may have been missed, and no other thickness was tried."], "structure": {"cell": {"a": 4.176, "b": 9.643, "c": 14.01}, "sites": [["Y", "2a", 0, 0, 0], ["Y", "4h", 0, 0.1783, 0.5], ["Y", "4i", 0, 0, 0.276], ["Pd", "8l", 0, 0.2652, 0.1673], ["Si", "4j", 0.5, 0, 0.4143], ["Si", "8l", 0, 0.3747, 0.3463]], "relaxed_in": "r²SCAN", "starting_structure": "a guess, made by putting other elements into another crystal's structure, and relaxing or resizing it with learned potentials", "slab": {"atoms": 75, "thickness_A": 10.4, "surface_cell": {"a": 9.64, "b": 14.01, "gamma": 90.0}}}, "values": {"surface_energy_J_per_m2": 1.79, "work_function_eV": 3.85, "tensile_surface_stress_averaged_over_directions_N_per_m": 0.8, "outer_atoms_move_out_from_slab_middle_A": {"Y": {"least": -0.48, "greatest": 0.02}, "Pd": -0.21, "Si": 0.03}}, "ground_state": {"method": "r²SCAN", "program": "dft", "energy_above_hull_meV_per_atom": 0, "magnetic_order": "none"}, "run_times": {"this_property": ["The learned potential PET-OMat, first guess at the structure, which DFT may not use (15 atoms): 9 s on 4 vCPUs (Intel Xeon).", "The learned potential PET-OMat, screening and relaxations of candidate slabs, 4 runs (at most 112 atoms): from 29 s (1 face) to 3.3 min (15 faces) on 16 vCPUs, summing to 5.9 min.", "r²SCAN relaxation in a fixed cell, 3 runs (cell with vacuum): from 30 s (30 atoms, 36 k-points, 5 steps) to 72 s (30 atoms, 45 k-points, 6 steps) on 16 vCPUs (AMD EPYC), summing to 2.5 min.", "r²SCAN single point, 6 runs: from 32 s (15 atoms, 780 k-points) to 66 s (75 atoms, 24 k-points, cell with vacuum) on 16 vCPUs (AMD EPYC), summing to 4.9 min.", "Together these used 3.5 vCPU-hours.", "These runs were for 3 cuts of its faces together."]}}